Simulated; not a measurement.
{"material": "ZrO2 with Y on 3.12% of the cation sites, Gd on 3.12% of the cation sites and compensating vacancies on 1.56% of the O sites, stress-free", "series": ["ZrO2 with 1 X on cation sites, 1 Gd on cation sites and 1 anion vacancy, in a cell of 32 formula units, stress-free: the element X changes", "Fluorite oxides with 1 Y on cation sites, 1 Gd on cation sites and 1 anion vacancy, in a cell of 32 formula units, stress-free: the host changes", "ZrO2 with 1 Y on cation sites, 1 X on cation sites and 1 anion vacancy, in a cell of 32 formula units, stress-free: the element X changes", "ZrO2 with n Y on cation sites, n Gd on cation sites and n anion vacancies, in a cell of 32 formula units, stress-free: the number n changes"], "method": "Plane-wave PAW DFT in our DFT code, with static nuclei, in a neutral periodic cell of 32 formula units, Zr30YGdO63. Structures were searched with the learned potential PET-MAD, which also proposed the steps, and relaxed on r²SCAN+rVV10's forces at the k-point (¼, ¼, ¼). Values in r²SCAN, PBEsol and LDA are each relaxed again in that functional, on its own lattice, and HSE06's are single points on the r²SCAN+rVV10 structures. Energies, gaps and charges are taken on four k-points that include Γ, after a search for lower electronic states, which also tries spin in the main method, and in the others if the gap is narrow. A gap is between the last filled and the first empty level there, a defect's included. The smooth cutoff is centred at 570 eV, or 510 eV in HSE06. The cell's edges are free and its angles held, but for the monoclinic phase's own. The polar phase's long axis is a, its polar and spacer layers alternate along b, and its polar axis is c. Space groups are those of the pure oxides. Each phase was tested for a plateau by relaxing its atoms further, towards 0.001 eV/Å, and then its cell if they moved, and any fall of over 0.5 meV per formula unit was kept. The cations are in one fixed quasi-random arrangement. The 4f shell of Gd is held in the core. Coordinations are Hoppe's effective ones, with their weighted bond lengths. PET-MAD tried each compensating vacancy or guest anion on each site in turn, separately in each stress-free phase. The search for the tetragonal phase leans against forms in which Hf and Zr lose their eighth bond, and of two searches for a sevenfold phase, one that keeps it whole is preferred to one that half collapses. Two cells' levels are lined up by the mean electrostatic potential at their O atoms. There is no vibrational, surface or interface energy.", "known_errors": ["The checks against measurements give mean differences, for r²SCAN+rVV10 unless another method is named. Our marks were set beforehand. A value's is in brackets, and changes between compositions or stresses have to be within 50% of their size, with 80% going the right way.", "The polar phase's lattice constants, against measured ones of HfO2 with Ce, Y or Zr and of ZrO2: 0.6% off on 16 values (mark 1%). This met our marks.", "The HSE06 gap, against a film of Hf0.5Zr0.5O2: 6% too high on 1 value (mark 10%). This met our marks.", "The tetragonal phase's energy over the monoclinic's at 0 K, against the heats of that change in hot HfO2 and ZrO2: 28% too high on 2 values (mark 30%); the change is 98% off. This missed our marks.", "Whether the dopants with which one lab found a high remanent polarisation (Y, La, Sr, Ba, Nd, Sm and Er) favour polar over monoclinic HfO2, at 6.25%, more than those with a low one (Al, Ga, In, Mg, Co and Ni): 42 of 42 pairs go the right way. This met our marks. The order within either group wasn't tested.", "Which way HfO2's phases move with more Y, Sr, Ba, Mg or Ce, against experiment: 5 of 6 go the right way. This met our marks. The wrong one is Mg's.", "Other dopants weren't checked, nor the effects of vacancies or strain.", "VASP's r²SCAN+rVV10 differs by 6% on 23 energies (of 36 meV per formula unit on average).", "In undoped crystals, on 33 energies (of 47 meV per formula unit on average), the differences from the RPA are 6% for r²SCAN+rVV10, 33% for r²SCAN, 13% for PBEsol, 35% for LDA and 50% for HSE06.", "A doped cell's stress-free phases are searched twice, the second time harder. So a lower form may remain.", "Another quasi-random arrangement of the dopants changed 84 energies between phases by 24% on average, and 28 meV per formula unit at most."], "energy_over_the_polar_phase_meV_per_formula_unit": {"monoclinic (P2₁/c)": {"r²SCAN+rVV10": -22.4, "r²SCAN": -39.6, "PBEsol": -41.4, "LDA": -26.8, "HSE06": -53.5, "methods_agree_on_the_sign": "yes"}, "antipolar orthorhombic (Pbca)": {"r²SCAN+rVV10": -8.8, "r²SCAN": -5.3, "PBEsol": -6.5, "LDA": -8.4, "HSE06": -2.8, "methods_agree_on_the_sign": "yes"}, "tetragonal (P4₂/nmc)": {"r²SCAN+rVV10": -2.0, "r²SCAN": 4.4, "PBEsol": -2.0, "LDA": -22.2, "HSE06": 4.9, "methods_agree_on_the_sign": "no"}}, "lowest_of_these": {"r²SCAN+rVV10": "monoclinic", "r²SCAN": "monoclinic", "PBEsol": "monoclinic", "LDA": "monoclinic", "HSE06": "monoclinic"}, "r²SCAN+rVV10_over_the_polar_phase_in_two_other_quasi_random_arrangements_searched_once_meV_per_formula_unit": [{"monoclinic": -25.9, "antipolar": -10.6, "tetragonal": -5.1}, {"monoclinic": -22.0, "antipolar": -8.8, "tetragonal": -3.6}], "changes": {"from": "ZrO2, stress-free", "the monoclinic (P2₁/c) phase's energy over the polar phase's, in meV per formula unit": {"r²SCAN+rVV10": 11.8, "r²SCAN": 10.8, "PBEsol": 11.3, "LDA": 12.7, "HSE06": 9.2, "methods_agree_on_the_sign": "yes"}, "the antipolar orthorhombic (Pbca) phase's energy over the polar phase's, in meV per formula unit": {"r²SCAN+rVV10": 5.0, "r²SCAN": 4.7, "PBEsol": 4.7, "LDA": 4.8, "HSE06": 4.6, "methods_agree_on_the_sign": "yes"}, "the tetragonal (P4₂/nmc) phase's energy over the polar phase's, in meV per formula unit": {"r²SCAN+rVV10": -28.8, "r²SCAN": -26.0, "PBEsol": -28.0, "LDA": -32.3, "HSE06": -26.8, "methods_agree_on_the_sign": "yes"}, "the polar phase's gap, in eV": {"r²SCAN+rVV10": -0.69, "r²SCAN": -0.63, "PBEsol": -0.55, "LDA": -0.61, "HSE06": -0.72, "methods_agree_on_the_sign": "yes"}, "the polar phase's last filled and first empty levels, in eV": {"HSE06": [0.0, -0.72]}}, "phases": {"polar orthorhombic (Pca2₁)": {"search": "PET-MAD relaxed 91 starts, of which 91 kept this phase, and r²SCAN+rVV10 refined 18.", "r²SCAN+rVV10": {"a_b_c_A": [5.284, 5.077, 5.112], "volume_per_cation_site_A3": 34.29, "by_element": {"Y": {"coordination": 6.7, "bond_A": 2.27, "bader_charge_e": 2.25}, "Zr": {"coordination": 6.6, "bond_A": 2.144, "bader_charge_e": 2.69}, "Gd": {"coordination": 6.1, "bond_A": 2.295, "bader_charge_e": 2.18}, "O": {"coordination": 3.4, "bond_A": 2.148, "bader_charge_e": -1.35}}, "mean_anion_shifts_from_fluorite_A": {"tetragonal_along_a": 0.347, "polar_along_c": 0.27, "antipolar_along_c": 0.265}, "rms_shift_from_the_pure_phase_A": 0.1}, "r²SCAN": {"a_b_c_A": [5.299, 5.088, 5.127]}, "PBEsol": {"a_b_c_A": [5.268, 5.066, 5.1]}, "LDA": {"a_b_c_A": [5.223, 5.032, 5.061]}, "gap_eV": {"r²SCAN+rVV10": 3.71, "r²SCAN": 3.77, "PBEsol": 3.32, "LDA": 3.29, "HSE06": 4.8}, "lowest_sites_found": [{"what": "anion vacancy", "bonded_sites": ["Gd", "Zr", "Zr"], "nearest_dopant_A": 2.0}]}, "monoclinic (P2₁/c)": {"search": "PET-MAD relaxed 91 starts, of which 91 kept this phase, and r²SCAN+rVV10 refined 17.", "r²SCAN+rVV10": {"a_b_c_A": [5.326, 5.17, 5.233], "angles_deg": [90.0, 90.0, 99.1], "volume_per_cation_site_A3": 35.56, "by_element": {"Y": {"coordination": 6.8, "bond_A": 2.275, "bader_charge_e": 2.25}, "Zr": {"coordination": 6.6, "bond_A": 2.139, "bader_charge_e": 2.68}, "Gd": {"coordination": 6.7, "bond_A": 2.293, "bader_charge_e": 2.2}, "O": {"coordination": 3.4, "bond_A": 2.146, "bader_charge_e": -1.35}}}, "r²SCAN": {"a_b_c_A": [5.356, 5.19, 5.231], "angles_deg": [90.0, 90.0, 99.3]}, "PBEsol": {"a_b_c_A": [5.323, 5.165, 5.216], "angles_deg": [90.0, 90.0, 99.5]}, "LDA": {"a_b_c_A": [5.27, 5.124, 5.184], "angles_deg": [90.0, 90.0, 99.5]}, "gap_eV": {"r²SCAN+rVV10": 4.05, "r²SCAN": 4.1, "PBEsol": 3.61, "LDA": 3.57, "HSE06": 5.15}, "last_filled_and_first_empty_levels'_shifts_from_the_polar_phase_eV": {"HSE06": [0.01, 0.36]}, "lowest_sites_found": [{"what": "anion vacancy", "bonded_sites": ["Zr", "Zr", "Zr"], "nearest_dopant_A": 3.6}]}, "antipolar orthorhombic (Pbca)": {"search": "PET-MAD relaxed 91 starts, of which 91 kept this phase, and r²SCAN+rVV10 refined 17.", "r²SCAN+rVV10": {"a_b_c_A": [5.274, 5.05, 5.113], "volume_per_cation_site_A3": 34.04, "by_element": {"Y": {"coordination": 6.8, "bond_A": 2.269, "bader_charge_e": 2.25}, "Zr": {"coordination": 6.7, "bond_A": 2.147, "bader_charge_e": 2.69}, "Gd": {"coordination": 6.0, "bond_A": 2.289, "bader_charge_e": 2.18}, "O": {"coordination": 3.4, "bond_A": 2.15, "bader_charge_e": -1.35}}}, "r²SCAN": {"a_b_c_A": [5.283, 5.063, 5.128]}, "PBEsol": {"a_b_c_A": [5.261, 5.039, 5.101]}, "LDA": {"a_b_c_A": [5.222, 5.004, 5.06]}, "gap_eV": {"r²SCAN+rVV10": 3.83, "r²SCAN": 3.9, "PBEsol": 3.42, "LDA": 3.39, "HSE06": 4.92}, "last_filled_and_first_empty_levels'_shifts_from_the_polar_phase_eV": {"HSE06": [-0.1, 0.02]}, "lowest_sites_found": [{"what": "anion vacancy", "bonded_sites": ["Gd", "Zr", "Zr"], "nearest_dopant_A": 2.0}]}, "tetragonal (P4₂/nmc)": {"search": "PET-MAD relaxed 91 starts, of which 91 kept this phase, and r²SCAN+rVV10 refined 16.", "r²SCAN+rVV10": {"a_b_c_A": [5.184, 5.1, 5.107], "volume_per_cation_site_A3": 33.75, "by_element": {"Y": {"coordination": 7.6, "bond_A": 2.309, "bader_charge_e": 2.26}, "Zr": {"coordination": 6.8, "bond_A": 2.158, "bader_charge_e": 2.69}, "Gd": {"coordination": 7.8, "bond_A": 2.348, "bader_charge_e": 2.22}, "O": {"coordination": 3.4, "bond_A": 2.167, "bader_charge_e": -1.35}}, "rms_shift_from_the_pure_phase_A": 0.12, "share_of_Hf_and_Zr_with_eight_bonds_of_those_that_vacancies_allow": 0.99}, "r²SCAN": {"a_b_c_A": [5.209, 5.111, 5.117]}, "PBEsol": {"a_b_c_A": [5.161, 5.086, 5.094]}, "LDA": {"a_b_c_A": [5.098, 5.048, 5.057]}, "gap_eV": {"r²SCAN+rVV10": 4.52, "r²SCAN": 4.54, "PBEsol": 3.95, "LDA": 3.91, "HSE06": 5.65}, "last_filled_and_first_empty_levels'_shifts_from_the_polar_phase_eV": {"HSE06": [-0.13, 0.71]}, "lowest_sites_found": [{"what": "anion vacancy", "bonded_sites": ["Zr", "Zr", "Zr", "Zr"], "nearest_dopant_A": 4.0}]}, "non-polar orthorhombic (Pbcn)": {"search": "PET-MAD relaxed 163 starts, of which 24 kept this phase, and r²SCAN+rVV10 refined 4.", "not_found": "In r²SCAN+rVV10 it relaxed to a structure nearer to the tetragonal phase. It ended 0.11 Å rms from the pure tetragonal phase, with 0 atoms over 0.7 Å from its sites, and 6% of the way to the polar phase. That end lies at +10.8 meV per formula unit from the polar phase."}}, "r²SCAN+rVV10_structure_of_the_polar_phase": {"cell_A": [[10.568, 0.0, 0.0], [0.0, 10.154, 0.0], [0.0, 0.0, 10.225]], "fractional_positions": {"Y": "0.0120 0.0051 0.0034", "Zr": "0.0148 0.0089 0.4983; 0.9819 0.2440 0.2505; 0.9817 0.2420 0.7506; 0.0149 0.5090 0.0001; 0.0140 0.5090 0.5031; 0.9858 0.7414 0.2494; 0.9835 0.7401 0.7500; 0.2352 0.0128 0.2531; 0.2323 0.0051 0.7460; 0.2591 0.2320 0.9822; 0.2637 0.2400 0.5030; 0.2341 0.5087 0.7499; 0.2649 0.7426 0.9985; 0.2648 0.7451 0.5023; 0.5150 0.0081 0.0027; 0.5162 0.0058 0.5034; 0.5025 0.2374 0.2593; 0.4863 0.2420 0.7517; 0.5138 0.5104 0.9956; 0.5124 0.5123 0.4959; 0.4854 0.7454 0.2487; 0.4846 0.7416 0.7498; 0.7402 0.0068 0.2496; 0.7347 0.0078 0.7520; 0.7643 0.2433 0.0001; 0.7664 0.2421 0.5020; 0.7329 0.5117 0.2490; 0.7326 0.5087 0.7473; 0.7668 0.7391 0.9959; 0.7658 0.7429 0.4998", "Gd": "0.2377 0.5087 0.2568", "O": "0.1428 0.1518 0.1276; 0.1156 0.1480 0.3754; 0.1324 0.1429 0.6233; 0.1203 0.1477 0.8676; 0.0651 0.4046 0.1759; 0.1747 0.4059 0.4469; 0.0635 0.4120 0.6883; 0.1877 0.4116 0.9393; 0.1285 0.6544 0.1221; 0.1143 0.6464 0.3792; 0.1350 0.6434 0.6261; 0.1153 0.6397 0.8734; 0.0707 0.9129 0.1980; 0.1875 0.9162 0.4355; 0.0661 0.9075 0.6770; 0.1873 0.9045 0.9203; 0.3856 0.1408 0.1263; 0.3708 0.1109 0.3760; 0.3860 0.1087 0.6253; 0.3667 0.0999 0.8735; 0.4131 0.3572 0.4009; 0.3160 0.3387 0.6810; 0.4273 0.3425 0.9285; 0.3881 0.6128 0.1224; 0.3716 0.6211 0.3814; 0.3831 0.6048 0.6268; 0.3653 0.6079 0.8740; 0.3225 0.8535 0.1716; 0.4327 0.8478 0.4263; 0.3200 0.8412 0.6774; 0.4372 0.8405 0.9286; 0.6386 0.1424 0.1286; 0.6200 0.1406 0.3811; 0.6360 0.1438 0.6293; 0.6116 0.1431 0.8795; 0.5521 0.4085 0.1727; 0.6708 0.4016 0.4203; 0.5645 0.4065 0.6712; 0.6782 0.4072 0.9237; 0.6344 0.6434 0.1244; 0.6156 0.6443 0.3741; 0.6321 0.6425 0.6224; 0.6166 0.6440 0.8726; 0.5676 0.9144 0.1817; 0.6839 0.9079 0.4282; 0.5671 0.9084 0.6792; 0.6819 0.9109 0.9319; 0.8806 0.1146 0.1314; 0.8658 0.1066 0.3786; 0.8845 0.1065 0.6256; 0.8592 0.1125 0.8727; 0.8110 0.3458 0.1786; 0.9271 0.3442 0.4285; 0.8162 0.3430 0.6764; 0.9332 0.3395 0.9312; 0.8825 0.6062 0.1244; 0.8634 0.6062 0.3742; 0.8822 0.6070 0.6251; 0.8638 0.5986 0.8736; 0.8211 0.8438 0.1733; 0.9328 0.8403 0.4305; 0.8150 0.8408 0.6784; 0.9280 0.8295 0.9223"}}, "run_times": ["one phase's search with PET-MAD, and its r²SCAN+rVV10 relaxations in our DFT code, 20 runs (95 atoms): 474 to 1,782 s each on 8 vCPUs (AMD EPYC, AMD EPYC 9755, Intel Xeon, Intel Xeon 6975P-C).", "tighter r²SCAN+rVV10 relaxations of the phases in our DFT code, 12 runs (95 atoms): 48 to 104 s each on 8 vCPUs (AMD EPYC 9755).", "r²SCAN+rVV10 single points in our DFT code, with a search for lower electronic states and Bader charges (95 atoms): 1,842 s on 8 vCPUs (Intel Xeon 6975P-C).", "the phases, bands and saddle relaxed again in r²SCAN, in our DFT code, with steps from PET-MAD (95 atoms): 1,958 s on 8 vCPUs (AMD EPYC 9755).", "tighter r²SCAN relaxations of the phases in our DFT code (95 atoms): 515 s on 8 vCPUs (Intel Xeon Platinum 8124M).", "r²SCAN single points in our DFT code, with a search for lower electronic states (95 atoms): 636 s on 8 vCPUs (AMD EPYC 9755).", "the phases, bands and saddle relaxed again in PBEsol, in our DFT code, with steps from PET-MAD (95 atoms): 1,498 s on 8 vCPUs (AMD EPYC 9755).", "tighter PBEsol relaxations of the phases in our DFT code (95 atoms): 152 s on 8 vCPUs (AMD EPYC 9755).", "PBEsol single points in our DFT code, with a search for lower electronic states (95 atoms): 354 s on 8 vCPUs (AMD EPYC 9755).", "the phases, bands and saddle relaxed again in LDA, in our DFT code, with steps from PET-MAD (95 atoms): 1,620 s on 8 vCPUs (AMD EPYC 9755).", "tighter LDA relaxations of the phases in our DFT code (95 atoms): 136 s on 8 vCPUs (Intel Xeon 6975P-C).", "LDA single points in our DFT code, with a search for lower electronic states (95 atoms): 322 s on 8 vCPUs (AMD EPYC 9755).", "HSE06 single points in our DFT code, with a search for lower electronic states (95 atoms): 60 s on one H100.", "r²SCAN+rVV10 single points in our DFT code, with a search for lower electronic states, 2 runs (95 atoms): 198 to 252 s each on 8 vCPUs (AMD EPYC 9755)."]}